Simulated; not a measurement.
{"property": "how strain changes a point defect's energies", "host": "orthorhombic NiSi", "formula": "NiSi", "defect": "a vacancy of Ni", "symbol": "v_Ni", "method": "Plane-wave PAW DFT, in a supercell of 96 sites with 4×4×4 k-points, Methfessel–Paxton smearing of 0.2 eV and the defect's own symmetry, at 0 K and without vibrations, dispersion or spin–orbit coupling. It started on that site and was rattled and relaxed, and no other site was searched. PBEsol relaxed the atoms to 0.005 eV/Å without strain, and to 0.01 at each strain of the series. r²SCAN and RPBE each moved the atoms again, without strain. Each method has its own lattice and elastic constants, and its cutoff's middle is 390 eV in PBEsol, 570 eV in r²SCAN and 390 eV in RPBE. Each relaxed cell was searched for lower electronic states of that symmetry. A strained one starts from the unstrained structure and magnetic order, so another form may come lower under strain. Dipoles come from the stress less the perfect supercell's, averaged over the defect's own symmetry.", "known_error": "On about 4×4×4 k-points the main method (PBEsol, or RPBE in Fe, Co and Ni) missed 63 measured volumes of solutes and vacancies in elemental metals by just over 25% of their mean size on average, with every clear sign right, which narrowly fails a mark that was set beforehand. It was worst in iron and for both vacancies that were checked, whose contractions came out about twice the measured ones. No compound was checked. The series' departures from straight lines depend on the k-mesh, and are unsure.", "definitions": "Strain and stress are positive in tension. The conventional cell's a lies along x and its b in the plane of x and y, and tensors are listed as xx, yy, zz, yz, xz and xy. The elastic dipole is minus the formation energy's slope in the strain, with the atoms' chemical potentials fixed. The relaxation volume is that energy's slope in the pressure, where 1 Å³ is 6.24 meV/GPa. It's the crystal's change of volume at a fixed number of sites. An atom's listed neighbours are only its nearest, and may leave out bonds that are over about a tenth longer. So these volumes and the series leave out the new site that a vacancy's atom may take elsewhere, which its formation volume and enthalpy would include. Under biaxial strain the crystal is a film on the named plane with a free face, and under uniaxial stress a bar along the named direction with free sides, both by linear elasticity.", "notes": ["In this host the slopes under biaxial strain or uniaxial stress depend on the k-mesh, and are rough. In four repeats on a finer k-mesh in this host, a slope under biaxial strain or uniaxial stress moved by 12 to 43% of its record's largest."], "host_crystal": {"space_group": "Pnma", "a_b_c_Å": {"PBEsol": [5.099, 3.359, 5.511], "r²SCAN": [5.111, 3.345, 5.568], "RPBE": [5.213, 3.378, 5.667]}, "volume_per_atom_Å3": {"PBEsol": 11.8, "r²SCAN": 11.9, "RPBE": 12.48}, "bulk_modulus_GPa": {"PBEsol": 182, "r²SCAN": 179, "RPBE": 156}, "elastic_constants_in_PBEsol_GPa": {"C11": 294, "C12": 178, "C13": 100, "C22": 244, "C23": 165, "C33": 246, "C44": 119, "C55": 142, "C66": 141}}, "structure_in_PBEsol": {"point_group_within_0.04_Å": "m", "in_words": "A site of Ni, which in the perfect crystal has 6 neighbours at a mean 2.33 Å, is empty, with 6 Si at 2.07 to 2.31 Å from its middle.", "nearest_atoms_Å": ["Si -1.53 0.00 -1.38", "Si -0.94 -1.56 1.20", "Si -0.94 1.56 1.20", "Si 0.85 0.00 2.09", "Si 1.56 1.64 -0.50", "Si 1.56 -1.64 -0.50"]}, "elastic_dipole_eV": {"PBEsol": [-4.9, -6.4, -4.8, 0.0, 0.3, 0.0], "r²SCAN": [-4.7, -5.9, -4.0, 0.0, 0.4, 0.0], "RPBE": [-4.6, -5.9, -4.0, 0.0, 0.4, 0.0]}, "relaxation_volume_Å3": {"PBEsol": -4.5, "r²SCAN": -4.2, "RPBE": -4.7}, "slopes_of_the_formation_energy": {"meV_per_%_of_biaxial_strain": {"(0 0 1)": {"PBEsol": 61, "r²SCAN": 67, "RPBE": 65}}, "meV_per_%_of_strain_under_uniaxial_stress": {"[1 0 0]": {"PBEsol": 3, "r²SCAN": 5, "RPBE": 0}}}, "agreement_of_the_methods": "Each of the defect's volumes and slopes has 3 methods. Of the 2 that aren't close to zero, they agree on every sign, and their range is a median 10% of the largest size.", "series_in_PBEsol": {"hydrostatic_pressure": {"volume_change_%": [-1.5, 0.0, 1.5], "pressure_GPa": [2.82, 0.0, -2.63], "defect": {"change_in_formation_energy_meV": [-81, 0, 71], "mean_distance_from_an_empty_site_of_Ni_to_its_neighbours_Å": [2.2, 2.218, 2.236]}}, "biaxial_strain_on_(0 0 1)": {"strain_%": [-2.0, -1.0, 0.0, 1.0, 2.0], "stress_GPa": [-6.68, -3.2, 0.0, 2.91, 5.59], "volume_change_per_unit_strain": 0.92, "defect": {"change_in_formation_energy_meV": [-183, -76, 0, 48, 73], "mean_distance_from_an_empty_site_of_Ni_to_its_neighbours_Å": [2.183, 2.201, 2.218, 2.233, 2.248]}}, "uniaxial_stress_along_[1 0 0]": {"strain_%": [-1.0, 0.0, 1.0], "stress_GPa": [-1.74, 0.0, 1.46], "volume_change_per_unit_strain": 0.32, "defect": {"change_in_formation_energy_meV": [-4, 0, 1], "mean_distance_from_an_empty_site_of_Ni_to_its_neighbours_Å": [2.215, 2.218, 2.221]}}}, "run_times": ["PBEsol relaxation, in the DFT code (95 atoms): 12 s on 32 vCPUs (AMD EPYC).", "PBEsol relaxation and search for lower states of the perfect supercell, in the DFT code (96 atoms): 40 s on 32 vCPUs (AMD EPYC).", "PBEsol relaxation and search for lower states, in the DFT code (95 atoms): 115 s on 32 vCPUs (AMD EPYC).", "PBEsol relaxations and searches for lower states under strain of the perfect supercell, in the DFT code, 3 runs (96 atoms): 86 to 167 s each on 32 vCPUs (AMD EPYC).", "PBEsol relaxations and searches for lower states under strain, in the DFT code, 3 runs (95 atoms): 224 to 473 s each on 32 vCPUs (AMD EPYC).", "r²SCAN relaxation and search for lower states of the perfect supercell, in the DFT code (96 atoms): 93 s on 32 vCPUs (AMD EPYC).", "r²SCAN relaxation and search for lower states, in the DFT code (95 atoms): 315 s on 32 vCPUs (AMD EPYC).", "RPBE relaxation and search for lower states of the perfect supercell, in the DFT code (96 atoms): 44 s on 32 vCPUs (AMD EPYC).", "RPBE relaxation and search for lower states, in the DFT code (95 atoms): 176 s on 32 vCPUs (AMD EPYC)."]}